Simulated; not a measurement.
{"formula": "MoRhPt2", "space_group": "I-4m2", "property": "plasma frequency and Fermi velocity", "method": {"name": "r²SCAN", "program": "The DFT code and BoltzTraP2 26.3.1", "known_error": "In our tests on 28 metals, its plasma frequencies missed the measured ones by 13% in the median and were mostly too high, most of all in the magnets Fe and FeSn, at 1.7 and 2.6 times the measured."}, "notes": ["BoltzTraP2 interpolated the bands from 725 irreducible k-points. The sums over the Fermi surface are at 300 K, without spin–orbit coupling. The plasma frequency is Drude's, unscreened. All electrons are taken to have one mean free path λ, which isn't calculated. Correlations that make electrons heavier are left out."], "values": {"plasma_frequency_eV": 5.3, "rms_fermi_velocity_1e5_m_per_s": 4.19, "resistivity_times_mean_free_path_1e-16_ohm_m2": 8.06, "lowest_plasma_frequency_eV": 4.9, "highest_plasma_frequency_eV": 5.48, "resistivity_times_mean_free_path_along_best_axis_1e-16_ohm_m2": 7.59, "resistivity_times_mean_free_path_along_worst_axis_1e-16_ohm_m2": 9.21}, "structure": {"cell": {"a": 3.892, "c": 7.818}, "sites": [["Mo", "2a", 0, 0, 0], ["Rh", "2c", 0, 0.5, 0.25], ["Pt", "2b", 0, 0, 0.5], ["Pt", "2d", 0, 0.5, 0.75]], "relaxed_in": "r²SCAN", "starting_structure": "a calculated one from the Alexandria database"}, "ground_state": {"method": "r²SCAN", "program": "dft", "energy_above_hull_meV_per_atom": 40, "magnetic_order": "none"}, "notes_on_the_results": {"notes": ["The plasma frequency is 5.48 eV in the ab plane and 4.90 along c, with a root mean square of 5.30. On their own k-mesh, these sums have 0.91 states per eV and atom at the Fermi level.", "The resistivity times λ is 7.59 × 10⁻¹⁶ Ω m² in the ab plane and 9.21 along c, with a harmonic mean of 8.06."]}, "run_times": {"this_property": ["r²SCAN single point with band energies, 5 runs (4 atoms, 800 k-points): from 13 s (bands at 114 k-points) to 31 s (bands at 725 k-points) on 4 vCPUs (AMD EPYC), summing to 1.7 min.", "BoltzTraP2, band interpolation and Boltzmann transport, 3 runs (4 atoms, 5 bands): from 7 s (114 irreducible k-points) to 10 s (725 irreducible k-points) on 4 vCPUs (Intel Xeon), summing to 25 s.", "Together these used 8.3 vCPU-minutes."]}}